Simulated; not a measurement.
{"formula": "Fe5Ni6Zn", "space_group": "Immm", "property": "magnetic moments under pressure", "method": {"name": "r²SCAN, from cells of slightly less and more volume with the shape and atoms relaxed, at 0 K", "program": "dft", "known_error": "In our tests of r²SCAN on three strongly magnetic metals, the net moment's fall with pressure was within 12% of the measured one in two of them, but three times too small in YFe₂, and in 29 crystals whose d ln m/d ln V was 1 or more, another meta-GGA found no magnetic order in half, and typically differed by a factor of two in the rest."}, "notes": ["The remaining notes are on the crystal's structure and ground state.", "r²SCAN puts the magnetic metals Cr, Fe and Co too low in energy beside many of their compounds, so one that has been made can seem unstable, most of all where that element is among its competing phases.", "r²SCAN can give a metal moments that are too large, or that the real one lacks, and can choose the wrong order."], "values": {"log_moment_slope_with_log_volume": 0.57, "hydrostatic_bulk_modulus_GPa": 184}, "structure": {"cell": {"a": 3.603, "b": 6.927, "c": 10.852}, "sites": [["Fe", "2a", 0, 0, 0], ["Fe", "4i", 0, 0, 0.3266], ["Fe", "4j", 0.5, 0, 0.1604], ["Ni", "4h", 0, 0.243, 0.5], ["Ni", "8l", 0, 0.2525, 0.1682], ["Zn", "2d", 0.5, 0, 0.5]], "relaxed_in": "r²SCAN", "starting_structure": "a calculated one from the Alexandria database"}, "ground_state": {"method": "r²SCAN", "program": "dft", "energy_above_hull_meV_per_atom": 25, "magnetic_order": "ferromagnetic"}, "notes_on_the_results": {"notes": ["With 2% less and more volume (steps of 0.02 in ln V), and the shape and atoms relaxed, in the same magnetic order, the pressure changes by +3.84 and −3.51 GPa, which is a bulk modulus of 184 GPa. Each 1% of volume changes a by 0.39%, b by 0.21% and c by 0.40%.", "The integral of the spin density's size, which is 1.76 μB per atom, changes by −1.15% when squeezed and by +1.14% when stretched, so d ln m/d ln V is 0.57. The net moment changes by −0.190 and +0.191 μB per formula unit."]}, "run_times": {"this_property": ["r²SCAN relaxation in a fixed cell, 8 runs (12 atoms, 675 k-points, spin-polarised): from 39 s (2 steps) to 59 s (4 steps) on 16 vCPUs (Intel Xeon), summing to 6.4 min."]}}